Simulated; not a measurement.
{"formula": "LaRh(BO3)2", "space_group": "R-3", "property": "refractive index and optical absorption", "method": {"name": "r²SCAN by independent particles, moved to HSE06's gap, without excitons, local fields, phonons or spin–orbit coupling", "program": "dft", "known_error": "In our tests on 54 crystals with direct gaps over 1.2 eV, it missed the refractive index measured below the gap by 3% on average, while Abbe numbers were about a quarter too high, and absorption near the edge was often only half the measured."}, "notes": ["r²SCAN misplaces the f levels of La, so the transitions from or to them are unreliable.", "If this gap lies between the filled and the empty d levels of Rh, excitations within that shell can absorb light far below it.", "The onsets share the error of HSE06's gap. In our tests on 13 compounds of Ru, Rh or Os without moments, to which it gave under 2.3 eV, HSE06's gap was always wider than the measured one, by 0.35 eV on average.", "Coordinates of k are in the reciprocal axes of the conventional cell.", "The remaining notes are on the crystal's structure and ground state.", "In our tests on compounds of Rh, Ir, Pd, Pt or Au with oxygen or a halogen, the gap in r²SCAN was typically 30 to 50% narrower than HSE06's, which may itself be too wide."], "values": {"refractive_index_at_long_wavelengths": 1.97, "electronic_permittivity": 3.9, "refractive_index_at_589_nm": 2.02, "refractive_index_at_589_nm_by_polarisation": {"across c": 2.06, "along c": 1.93}, "birefringence_at_long_wavelengths": 0.117, "birefringence_at_589_nm": 0.135, "abbe_number": 29, "onset_of_direct_absorption_at_1_per_μm_eV": 4.04, "onset_above_band_gap_eV": 0.24, "onset_of_direct_absorption_at_10_per_μm_eV": 4.31, "direct_absorption_at_589_nm_per_μm": 0, "efficiency_of_an_ideal_solar_cell_0.5_μm_thick_by_direct_absorption_percent": 0.0}, "structure": {"cell": {"a": 4.892, "c": 16.406}, "sites": [["La", "3a", 0, 0, 0], ["Rh", "3b", 0, 0, 0.5], ["B", "6c", 0, 0, 0.2349], ["O", "18f", 0.0381, 0.2979, 0.2398]], "relaxed_in": "r²SCAN", "starting_structure": "a calculated one from the Alexandria database"}, "ground_state": {"method": "r²SCAN", "program": "dft", "energy_above_hull_meV_per_atom": 43, "magnetic_order": "none"}, "notes_on_the_results": {"notes": ["Every transition is moved up by 1.59 eV, which makes the least direct gap 3.98 eV, as in HSE06. The band gap in HSE06 is 3.80 eV, and without phonons nothing is absorbed between the two.", "The transition across r²SCAN's least direct gap, at the zone-boundary point k = (0, 0.5, 1), is forbidden or nearly so: its Kane energy 2|p|²/m is under 0.01 eV. The first transition at that point whose mean Kane energy is 1 eV or more lies 2.40 eV higher.", "Up to 11 eV, the mean ε₂, smoothed, has peaks of 2.3 at 4.5 eV, 5.2 at 6.4 eV and 3.0 at 9.7 eV."]}, "run_times": {"this_property": ["HSE06 single point with band energies (10 atoms, 81 k-points, bands at 3 k-points): 15 s on 16 vCPUs (AMD EPYC).", "r²SCAN single point with independent-particle optics, 2 runs (10 atoms, 196 k-points): 11 s (1 k-point for the optics, 32 empty bands) and 2.2 min (44 empty bands) on 4 vCPUs (AMD EPYC).", "Together these used 14 vCPU-minutes."]}}